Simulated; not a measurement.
{"formula": "KTaMoO6", "space_group": "P3", "property": "orbital make-up of the electronic states", "method": {"name": "r²SCAN, with Löwdin's projections of the states", "program": "our DFT code", "known_error": "In our tests on 61 crystals, our DFT code and VASP agreed within 0.05 eV on a centre and 1 point on a share nine times in ten, but another choice of orbitals often changes a share by 10 to 60% of itself, and typically moves a centre by 0.1 eV, or by 0.3 for an early metal's d and 0.7 for a metal's p."}, "notes": ["Our DFT code projects the states on free atoms' orbitals, made orthogonal by Löwdin's method, and our own script averages over energy, so counts and shares are approximate.", "A shell's centre is the mean energy of the middle 80% of its filled states, over all its element's atoms, and its marks are the means around their 10% and 90% points. Its count includes its share of the bonds, so a formally empty shell has one too.", "What a shell has below the lowest energy that is counted, as in the 2s bands of N, O and F, is left out, so its count can be short.", "Energies are from the valence-band top, and states are counted down to −12 eV, or −17 for K 3p. A shell may have gaps between its marks, so its centre is a mean and needn't be a level. Weight in a distant band can pull a mark far out, and the centre too.", "The shares of the highest filled and the lowest empty state are means over any states that are degenerate with them. Those within 0.3 eV can differ, since a flatter band nearby can outweigh that state.", "The rest of the states lies in shells that aren't named, such as most elements' outer s, or in no orbital, as between the atoms. Most metals' empty p shells aren't projected on, so their neighbours' counts and shares take in part of that weight.", "These states are calculated without spin–orbit coupling, which would split Ta 5d.", "The remaining notes are on the crystal's structure and ground state.", "In a wide-gap oxide of Ti, V, Nb, Ta, Mo or W, the gap in r²SCAN is typically 0 to 15% below the measured edge of absorption, by our tests."], "structure": {"cell": {"a": 5.268, "c": 5.83}, "sites": [["K", "1a", 0, 0, 0], ["Ta", "1b", "1/3", "2/3", 0.4484], ["Mo", "1c", "2/3", "1/3", 0.5342], ["O", "3d", 0.3979, 0.003, 0.6817], ["O", "3d", 0.4032, 0.3875, 0.3045]], "relaxed_in": "r²SCAN", "starting_structure": "a calculated one from the Alexandria database"}, "values": {"filled_shells": {"K 3p": {"electrons_per_atom": 6.0, "centre_eV": -10.25, "lower_mark_eV": -10.3, "upper_mark_eV": -10.2}, "Ta 5d": {"electrons_per_atom": 2.3, "centre_eV": -2.95, "lower_mark_eV": -4.5, "upper_mark_eV": -1.0}, "Mo 4d": {"electrons_per_atom": 3.3, "centre_eV": -3.9, "lower_mark_eV": -4.6, "upper_mark_eV": -1.9}, "O 2p": {"electrons_per_atom": 4.8, "centre_eV": -1.8, "lower_mark_eV": -4.2, "upper_mark_eV": -0.2}}, "shares_within_0.3_eV_of_the_valence_band_top_percent": {"O 2p": 96, "Ta 5d": 1, "Mo 4d": 1, "the rest": 3}, "shares_within_0.3_eV_of_the_conduction_band_bottom_percent": {"Mo 4d": 59, "O 2p": 29, "Ta 5d": 6, "the rest": 5}, "shares_of_the_highest_filled_state_percent": {"O 2p": 96, "Ta 5d": 1, "the rest": 2}, "shares_of_the_lowest_empty_state_percent": {"Mo 4d": 62, "O 2p": 21, "Ta 5d": 13, "the rest": 4}}, "ground_state": {"method": "r²SCAN", "program": "our DFT code", "energy_above_hull_meV_per_atom": 70, "magnetic_order": "none"}, "notes_on_the_results": {"notes": ["The highest energy at which K 3p holds most of the states is −10.18 eV, and the next band begins 5.35 eV above that."]}, "run_times": {"this_property": ["Our DFT code, r²SCAN single point with density of states (9 atoms, 180 k-points, 1,440-point k-mesh for the density of states): 32 s on 16 vCPUs (Intel Xeon)."]}}